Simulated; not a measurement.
{"formula": "TiTe2", "space_group": "P-3m1", "property": "Raman spectrum", "method": {"name": "harmonic modes at Γ, from force constants by displacements in r²SCAN+rVV10", "program": "The DFT code, with our own scripts for the modes and their symmetries", "known_error": "In our tests on 8 metals, half of 23 measured Raman lines were met within 2.1%, but three were 13 to 15% off."}, "notes": ["The lines' areas aren't calculated.", "The k-points can move a metal's low modes far: in our tests a denser mesh raised one by half in one metal, and made a large imaginary one real in another.", "The values leave out spin–orbit coupling."], "caution": "Some of these results are doubtful; see the notes after them.", "structure": {"cell": {"a": 3.78, "c": 6.622}, "sites": [["Ti", "1a", 0, 0, 0], ["Te", "2d", "1/3", "2/3", 0.2564]], "relaxed_in": "r²SCAN+rVV10", "starting_structure": "a measured one from the Crystallography Open Database"}, "values": {"lines_allowed_by_symmetry": 2, "strongest_line_cm-1": null, "strongest_line_percent_of_area": null, "strongest_line_efficiency_1e-9_per_cm_per_sr": null, "total_efficiency_1e-9_per_cm_per_sr": null, "lines": [{"frequency_cm-1": 103, "symmetry": "Eg", "kinetic_energy_and_motion": "Te 100%"}, {"frequency_cm-1": 147, "symmetry": "A1g", "kinetic_energy_and_motion": "Te 100%"}], "optical_modes_by_where_symmetry_allows_them": {"Raman": "A1g + Eg", "infrared": "A2u + Eu"}}, "ground_state": {"method": "r²SCAN+rVV10", "program": "dft", "energy_above_hull_meV_per_atom": 0, "magnetic_order": "none"}, "notes_on_the_results": {"notes": ["In r²SCAN+rVV10 the crystal has no gap, so any laser would be in resonance.", "A separate calculation of its harmonic spectrum, by frozen waves, found no imaginary mode at its own wavevectors.", "The remaining notes are on the crystal's structure and ground state.", "Only estimates put some other structures of this formula higher, so one may still be lower. They rest on stored DFT results in the DFT code's r²SCAN, shifted by a fit to the scale of the DFT code's r²SCAN+rVV10. Only the shift depends on structures that a learned potential relaxed."]}, "run_times": {"this_property": ["r²SCAN+rVV10 finite-difference Γ-point phonons with their ground state (3 atoms, 2,890 k-points): 31 s on 16 vCPUs (AMD EPYC)."]}}